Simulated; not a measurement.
{"formula": "Li5Ni7O12", "space_group": "C2", "property": "refractive index and optical absorption", "method": {"name": "r²SCAN+U by independent particles, moved to HSE06's gap, without excitons, local fields, phonons or spin–orbit coupling", "program": "dft", "known_error": "We have no test on magnets, and in our tests on 54 other crystals with direct gaps over 1.2 eV, it missed the refractive index measured below the gap by 3% on average."}, "notes": ["HSE06 can hold up moments and open a false gap in a compound that is really a metal, as many with one d electron or a mixed valence are.", "The onsets share the error of HSE06's gap. In our tests on 44 magnetic insulators of 3d metals, HSE06 missed the measured gap, mostly an edge of absorption, by 0.7 eV on average, and was usually too wide.", "Coordinates of k are in the reciprocal axes of the conventional cell.", "The remaining notes are on the crystal's structure and ground state.", "In our tests on oxides of divalent Mn or Ni, the gap in r²SCAN with a U was mostly too narrow, by up to 1.8 eV.", "r²SCAN+U can choose the wrong magnetic order, or give one to a crystal that really has none."], "caution": "Some of these results are doubtful; see the notes after them.", "values": {"refractive_index_at_long_wavelengths": 2.61, "electronic_permittivity": 6.79, "refractive_index_at_589_nm": 3.18, "refractive_index_at_589_nm_by_polarisation": {"at 29° from a": 2.67, "at 21° from c": 3.25, "along b": 3.55}, "birefringence_at_long_wavelengths": 0.386, "birefringence_at_589_nm": 0.873, "abbe_number": null, "onset_of_direct_absorption_at_1_per_μm_eV": 1.94, "onset_above_band_gap_eV": 0.12, "onset_of_direct_absorption_at_10_per_μm_eV": 2.3, "direct_absorption_at_589_nm_per_μm": 3.6, "efficiency_of_an_ideal_solar_cell_0.5_μm_thick_by_direct_absorption_percent": 22.1}, "structure": {"cell": {"a": 5.046, "b": 8.52, "c": 9.56, "beta": 98.88}, "sites": [["Li", "2a", 0, 0, 0], ["Li", "4c", 0.254, 0.8298, 0.2497], ["Li", "4c", 0.2484, 0.0012, 0.7542], ["Ni", "2a", 0, 0.3315, 0], ["Ni", "2a", 0, 0.6637, 0], ["Ni", "2b", 0, 0.1599, 0.5], ["Ni", "2b", 0, 0.4924, 0.5], ["Ni", "2b", 0, 0.8269, 0.5], ["Ni", "4c", 0.2449, 0.1604, 0.2468], ["O", "4c", 0.1077, 0.6502, 0.378], ["O", "4c", 0.1064, 0.5002, 0.8874], ["O", "4c", 0.1156, 0.0051, 0.38], ["O", "4c", 0.1126, 0.1802, 0.8816], ["O", "4c", 0.1136, 0.3226, 0.3878], ["O", "4c", 0.1504, 0.8201, 0.8914]], "relaxed_in": "r²SCAN+U (U = 2.4 eV on Ni)", "starting_structure": "a calculated one from the Materials Project"}, "ground_state": {"method": "r²SCAN+U", "program": "dft", "energy_above_hull_meV_per_atom": 18, "magnetic_order": "ferrimagnetic", "kind_of_order_is_decided_in_this_method": false}, "notes_on_the_results": {"notes": ["Every transition is moved up by 1.21 eV, which makes the least direct gap 1.92 eV, as in HSE06. The band gap in HSE06 is 1.83 eV, and without phonons nothing is absorbed between the two.", "The transition across r²SCAN+U's least direct gap, at a point near k = (0.24, 0.61, 0.24), is weak: its Kane energy 2|p|²/m is 0.04 eV, as a mean over polarisations. No transition at that point up to 3.0 eV higher has a mean Kane energy of 1 eV.", "The polarisations' onsets lie close together: their spread, from where one reaches 1 per μm to where all do, is 0.06 eV.", "Up to 9 eV, the mean ε₂, smoothed by 0.1 eV, has peaks of 8.3 at 2.7 eV, 6.6 at 3.4 eV, 6.6 at 4.2 eV and 5.8 at 5.5 eV.", "Light of 589 nm lies above the direct gap, so the index there is the real part of a complex one, which we haven't tested and which can change fast with the wavelength. The mean index rises by 0.5197 from 656 to 486 nm, for an Abbe number of 4.2, which doesn't count, since the crystal absorbs at or near those wavelengths.", "Sunlight (AM1.5G) offers 18.9 mA/cm² above the band gap of 1.83 eV, of which a film 500 nm thick on a mirror, with no reflection at its front, absorbs 15.7 by direct transitions. With only the radiative loss of a perfect absorber with that gap, a film's efficiency would be 22.1%. That is as uncertain as the absorption near the edge.", "The shift exceeds the gap that it corrects, so the strength of the absorption near the edge is uncertain. Where that absorption is strong, the index is uncertain too, even at long wavelengths. In a magnet one shift for all transitions is crude, and those within an ion's own shell, which colour many such crystals, are missing.", "The remaining notes are on the crystal's structure and ground state.", "The magnetic order is undecided, since the runs disagree on how the lowest states rank.", "Against the structure on which the magnetic orders were first compared, the lowest one's relaxation strains the crystal by up to 1.7% and shifts atoms by up to 0.14 Å."]}, "run_times": {"this_property": ["HSE06 single point with band energies (24 atoms, 32 k-points, bands at 8 k-points, spin-polarised): 2.0 min on 16 vCPUs (Intel Xeon).", "r²SCAN+U single point with independent-particle optics (24 atoms, 192 k-points, 48-point k-mesh for the optics, 196 bands, k·p interpolation between the k-points, spin-polarised): 2.5 min on 16 vCPUs (Intel Xeon).", "r²SCAN+U single point with independent-particle optics (24 atoms, 192 k-points, 1 k-point for the optics, 64 empty bands, spin-polarised): 4.9 min on 16 vCPUs (Intel Xeon).", "Together these used 2.5 vCPU-hours."]}}